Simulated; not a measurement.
{"formula": "La2YBi3", "space_group": "Immm", "property": "orbital make-up of the electronic states", "method": {"name": "r²SCAN+rVV10, with Löwdin's projections of the states", "program": "our DFT code", "known_error": "In our tests on 61 crystals, our DFT code and VASP agreed within 0.05 eV on a centre and 1 point on a share nine times in ten, but another choice of orbitals often changes a share by 10 to 60% of itself, and typically moves a centre by 0.1 eV, or by 0.3 for an early metal's d and 0.7 for a metal's p."}, "notes": ["Our DFT code projects the states on free atoms' orbitals, made orthogonal by Löwdin's method, and our own script averages over energy, so counts and shares are approximate.", "A shell's centre is the mean energy of the middle 80% of its filled states, over all its element's atoms, and its marks are the means around their 10% and 90% points. Its count includes its share of the bonds, so a formally empty shell has one too.", "Energies are from the Fermi level, and states are counted down to −12 eV, or −17 for La 5d, Y 4d, Bi 6s and Bi 6p. A shell may have gaps between its marks, so its centre is a mean and needn't be a level. Weight in a distant band can pull a mark far out, and the centre too.", "Densities of states are of both spins, and are converged to about 5%, except beside narrow peaks and in dips. Those at the Fermi level are averaged over about 0.1 eV, so beside a steep edge they take in its tail.", "The rest of the states lies in shells that aren't named, such as most elements' outer s, or in no orbital, as between the atoms. Most metals' empty p shells aren't projected on, so their neighbours' counts and shares take in part of that weight.", "The d shells of La and Y are wide enough to take in part of the neighbours' states, so their weight in the filled states and at the Fermi level can be too high.", "The f shell of La is empty in the free atom, so its count is mixed in from other states, and its weight in the filled states and at the Fermi level depends much on the projection.", "These states are calculated without spin–orbit coupling, which would split Bi 6p."], "caution": "The crystal's structure or ground state is in some doubt; see the notes after the results.", "values": {"filled_shells": {"La 5d": {"electrons_per_atom": 2.0, "centre_eV": null, "lower_mark_eV": null, "upper_mark_eV": -1.0}, "La 4f": {"electrons_per_atom": 0.2, "centre_eV": -1.25, "lower_mark_eV": -3.7, "upper_mark_eV": -0.4}, "Y 4d": {"electrons_per_atom": 1.8, "centre_eV": null, "lower_mark_eV": null, "upper_mark_eV": -1.0}, "Bi 6s": {"electrons_per_atom": 1.6, "centre_eV": -10.39, "lower_mark_eV": -10.7, "upper_mark_eV": -10.2}, "Bi 6p": {"electrons_per_atom": 3.8, "centre_eV": -1.88, "lower_mark_eV": -3.1, "upper_mark_eV": -0.9}}, "states_at_the_fermi_level_per_eV_per_atom": 0.098, "mean_states_per_eV_per_atom_in_ranges_from_the_fermi_level": {"−1.5 to 0 eV": 0.63, "−0.3 to 0 eV": 0.089, "0 to 0.3 eV": 0.1, "0 to 1.5 eV": 0.39}, "shares_at_the_fermi_level_percent": {"Bi 6p": 38, "La 5d": 36, "Y 4d": 15, "La 4f": 9, "the rest": 2}, "states_at_the_fermi_level_per_eV_per_atom_of_its_element": {"La 5d": 0.11, "La 4f": 0.027, "Y 4d": 0.089, "Bi 6s": 0.0, "Bi 6p": 0.074}}, "structure": {"cell": {"a": 4.609, "b": 6.534, "c": 13.803}, "sites": [["La", "4i", 0, 0, 0.3318], ["Y", "2a", 0, 0, 0], ["Bi", "2d", 0.5, 0, 0.5], ["Bi", "4j", 0.5, 0, 0.1598]], "relaxed_in": "r²SCAN+rVV10", "starting_structure": "a calculated one from the Alexandria database"}, "ground_state": {"method": "r²SCAN+rVV10", "program": "our DFT code", "energy_above_hull_meV_per_atom": 14, "magnetic_order": "none"}, "notes_on_the_results": {"notes": ["Part of La 5d lies far down, among the s bands, which pull its lower mark down to −7.5 eV, and can pull its centre too, which comes out at −2.10 eV, so neither is given as a value.", "Part of Y 4d lies far down, among the s bands, which pull its lower mark down to −7.1 eV, and can pull its centre too, which comes out at −1.93 eV, so neither is given as a value.", "Within 1.5 eV of the Fermi level the density of states, per eV and atom and averaged over about 0.1 eV, is highest (1.72) at the lower end of that range. Within 1.5 eV of the Fermi level it is lowest (0.083) at −0.10 eV.", "The remaining notes are on the crystal's structure and ground state.", "Another structure of this formula, one from OQMD in space group P-3m1, lies 9 meV per atom below the crystal.", "Spin–orbit coupling takes the ground state's density of states at the Fermi level from 0.10 to 0.16 per eV per atom."]}, "run_times": {"this_property": ["Our DFT code, r²SCAN+rVV10 single point with density of states (6 atoms, 8×8×8 k-mesh, 15×15×15 k-mesh for the density of states): 50 s on 16 vCPUs (Intel Xeon)."]}}